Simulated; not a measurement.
{"formula": "CaFeCoAs2", "space_group": "I-4m2", "property": "magnetocrystalline anisotropy and orbital moments", "method": {"name": "r²SCAN with spin–orbit coupling, in the projected form, by second variation, summed by tetrahedra", "program": "dft", "known_error": "On 20 ferromagnetic metals in our tests, given their measured structures and orders, it had the measured easy direction for 16 and the anisotropy constant within a factor of two for 10, but another order can reverse its sign. r²SCAN has no unique form for spins that can tilt. On 60 random magnets with small cells, in the DFT code but with smearing, older PAW data and coarser k-meshes, the spin–orbit part in its multicollinear form, which we trust less, differed from the projected form's by a median of 21%, and had the other sign for 6. In the projected form, second variation came within 10% of self-consistent runs for 56 of the 58 of those that had both."}, "notes": ["The anisotropy is for 0 K, and includes the dipolar energy. We haven't tested the orbital moments against measurements.", "The remaining notes are on the crystal's structure and ground state.", "r²SCAN puts the magnetic metals Cr, Fe and Co too low in energy beside many of their compounds, so one that has been made can seem unstable, most of all where that element is among its competing phases.", "r²SCAN can give a metal moments that are too large, or that the real one lacks, and can choose the wrong order."], "values": {"anisotropy_constant_MJ_per_m3": 0.96, "anisotropy_energy_meV_per_magnetic_atom": 0.26, "easy_axis": "[1 −1 0]", "hard_axis": "[110]", "direction_is_clear_of_the_k_point_error": true, "orbital_moments_μB": {"spins along [1 −1 0]": {"Fe": 0.08, "Co": 0.09}, "spins along c": {"Fe": 0.053, "Co": 0.071}}}, "structure": {"cell": {"a": 3.948, "c": 11.302}, "sites": [["Ca", "2a", 0, 0, 0], ["Fe", "2c", 0, 0.5, 0.25], ["Co", "2d", 0, 0.5, 0.75], ["As", "4e", 0, 0, 0.3643]], "relaxed_in": "r²SCAN", "starting_structure": "a calculated one from the Alexandria database"}, "ground_state": {"method": "r²SCAN", "program": "dft", "energy_above_hull_meV_per_atom": 98, "magnetic_order": "antiferromagnetic"}, "notes_on_the_results": {"notes": ["In the calculated order, spins are opposed in half of the Co–Fe pairs at 2.79 Å and in all of the Co–Co pairs at 3.95 Å. The real crystal's pattern can be another.", "Spin–orbit coupling is added to the collinear state by second variation. In r²SCAN the spin moments within atomic spheres are Fe ±2.48, Co ±1.45 μB. The magnetic atoms are taken to be those of Fe and Co.", "The easiest direction is [1 −1 0]. Spins along c cost 0.264 meV per magnetic atom more, and along [110], the hardest, 0.481. The barrier between the first two is K = 0.96 MJ/m³, to within about 0.02 from the k-points and how they are summed. The order has less symmetry than the crystal, and this is for the domain whose spins are reversed by the shortest step along [1 −1 1] and kept by that along [111].", "In meV per magnetic atom, the energy along c less that along [1 −1 0] is made of +0.241 from spin–orbit coupling in second variation with smearing, +0.007 from removing the smearing and +0.016 from the dipolar fields between the atoms (without a sample's shape). Half the change in each element's spin–orbit energy is Ca +0.002, Fe +0.103, Co +0.055, As +0.077. That splits what two elements cause together equally between them, and would add up to the first part if second order were exact.", "Orbital moments are means over a site's atoms, projected on orthogonalised (Löwdin) atomic orbitals, in second variation, and positive where parallel to the atom's spin.", "The dipolar part is summed over the spin density of the run without spin–orbit coupling. It leaves out each atom's field on itself, taking an atom to be all the points that lie nearest to it. With touching spheres as the atoms, it would be +0.015 meV per magnetic atom, in place of +0.016.", "In its projected form, r²SCAN sees the spin density only along the direction that is being tested, so a tilt of the spins away from that direction has no exchange field.", "The finest k-mesh has 2,400 points. The directions' energies are summed on it by tetrahedra, which have no smearing but converge more slowly with the k-mesh. The density, the spin and orbital moments and the elements' shares have a Gaussian smearing of 0.1 eV. The PAW data and the cutoff, of 561 eV, are the defaults of the DFT code."]}, "run_times": {"this_property": ["r²SCAN single point (10 atoms, 300 k-points, spin-polarised): 73 s on 4 vCPUs (Intel Xeon).", "NumPy and SciPy, dipolar sum over the spin density: 7 s on 4 vCPUs (Intel Xeon).", "r²SCAN single point with force-theorem magnetic anisotropy, continued from the converged state (10 atoms, 300 k-points, 2,400-point k-mesh for the non-self-consistent bands, spin-polarised): 40 min on 4 vCPUs (Intel Xeon).", "Together these used 2.7 vCPU-hours."]}}